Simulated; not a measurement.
{"formula": "Na5Nb2F13", "space_group": "C2/m", "property": "refractive index and optical absorption", "method": {"name": "r²SCAN by independent particles, moved to HSE06's gap, without excitons, local fields, phonons or spin–orbit coupling", "program": "dft", "known_error": "We have no test on magnets, and in our tests on 54 other crystals with direct gaps over 1.2 eV, it missed the refractive index measured below the gap by 3% on average."}, "notes": ["The onsets share the error of HSE06's gap. In our one test on a magnet of a 4d or 5d metal HSE06's gap was about 2 eV wider than the measured one, and in 44 magnetic insulators of 3d metals it missed by 0.7 eV on average.", "The remaining notes are on the crystal's structure and ground state.", "r²SCAN can choose the wrong magnetic order, or give one to a crystal that really has none."], "caution": "Some of these results are doubtful; see the notes after them.", "structure": {"cell": {"a": 11.402, "b": 5.492, "c": 8.328, "beta": 96.83}, "sites": [["Na", "2a", 0, 0, 0], ["Na", "4i", 0.1631, 0, 0.4268], ["Na", "4i", 0.2789, 0, 0.8511], ["Nb", "4i", 0.4266, 0, 0.2582], ["F", "2d", 0, 0.5, 0.5], ["F", "8j", 0.0578, 0.257, 0.2474], ["F", "8j", 0.1339, 0.2735, 0.9267], ["F", "8j", 0.182, 0.2597, 0.6448]], "relaxed_in": "r²SCAN", "starting_structure": "a calculated one from the Open Quantum Materials Database"}, "values": {"refractive_index_at_long_wavelengths": 1.48, "electronic_permittivity": 2.18, "refractive_index_at_589_nm": 1.51, "refractive_index_at_589_nm_by_polarisation": {"at 17° from b": 1.49, "at 13° from c": 1.51, "at 16° from a": 1.52}, "birefringence_at_long_wavelengths": 0.009, "birefringence_at_589_nm": 0.029, "abbe_number": null, "onset_of_direct_absorption_at_1_per_μm_eV": 2.21, "onset_above_band_gap_eV": 0.02, "onset_of_direct_absorption_at_10_per_μm_eV": 3.83, "direct_absorption_at_589_nm_per_μm": 0, "efficiency_of_an_ideal_solar_cell_0.5_μm_thick_by_direct_absorption_percent": 3.1}, "ground_state": {"method": "r²SCAN", "program": "dft", "energy_above_hull_meV_per_atom": 1, "magnetic_order": "antiferromagnetic"}, "notes_on_the_results": {"notes": ["Every transition is moved up by 1.56 eV, which makes the least direct gap 2.19 eV, as in HSE06. That is also its band gap.", "The transition across r²SCAN's least direct gap is forbidden or nearly so: its Kane energy 2|p|²/m is under 0.01 eV. No transition at that point up to 3.0 eV higher has a mean Kane energy of 1 eV.", "Some polarisation reaches 1 per μm at 2.19 eV, but from 2.90 to 3.77 eV none does, and only at 3.82 eV do they all. The first polarisation lies at 13° from a and the last at 34° from a, 21° apart. In between, the strongest absorption falls back to 0.00 per μm, at 2.44 eV.", "Up to 9 eV, the mean ε₂, smoothed by 0.1 eV, has a peak of 0.47 at 3.9 eV.", "The mean index rises by 0.0001 from 656 to 486 nm, for an Abbe number of 4239.5, which doesn't count, since the crystal absorbs at or near those wavelengths.", "Sunlight (AM1.5G) offers 10.9 mA/cm² above the band gap of 2.19 eV, of which a film 500 nm thick on a mirror, with no reflection at its front, absorbs 1.8. With only the radiative loss of a perfect absorber with that gap, a film's efficiency would be 3.1%. That is as uncertain as the absorption near the edge.", "The shift exceeds the gap that it corrects, so the strength of the absorption near the edge is uncertain. Where that absorption is strong, the index is uncertain too, even at long wavelengths. In a magnet one shift for all transitions is crude, and those within an ion's own shell, which colour many such crystals, are missing.", "A weaker band lies below the main absorption, and the onset at 1 per μm may be either's.", "The remaining notes are on the crystal's structure and ground state.", "Without a U, the gap in r²SCAN of a compound with moments on an open d shell can be several times too narrow."]}, "run_times": {"this_property": ["HSE06 single point with band energies (40 atoms, 18 k-points, bands at 6 k-points, spin-polarised): 84 s on 32 vCPUs (Intel Xeon).", "r²SCAN single point with independent-particle optics (40 atoms, 96 k-points, 24-point k-mesh for the optics, 296 bands, k·p interpolation between the k-points, spin-polarised): 2.8 min on 16 vCPUs (Intel Xeon).", "r²SCAN single point with independent-particle optics (40 atoms, 96 k-points, 1 k-point for the optics, 71 empty bands, spin-polarised): 4.5 min on 16 vCPUs (Intel Xeon).", "Together these used 2.7 vCPU-hours."]}}